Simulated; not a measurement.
{"formula": "C7H6CdN4S2", "space_group": "P2_1/c", "property": "relaxed structure and formation energy", "method": {"name": "r²SCAN+rVV10", "program": "dft", "known_error": "On molecular and organic crystals with hydrogen in our tests, none with a Hubbard U, it put 14 formation energies 0.1 eV per atom below their measured enthalpies, and made volumes 5% too small, on average. Its competing phases and elements may have used any of our builds. Put on one zero, their energies agreed within 0.13 meV per atom in nine of ten, but about one magnetic run in fifty ended in another state."}, "notes": ["The hull is built from a list of measured and predicted phases of these elements, in the same method. Most of those were relaxed by a learned potential and then loosely by DFT, which in a few left the potential's cell as it was.", "The formation energy leaves out zero-point energy, which matters with so much hydrogen.", "An organic compound can lie far above the hull and still keep, since its bonds change only over high barriers.", "The groups are judged by their atoms' distances, and leave out bonds to metals.", "A label such as C1 counts that element's sites, in the structure's order.", "The formation energy is relative to hcp Cd, graphite, N₂ molecules, H₂ molecules and orthorhombic S₈.", "Our list of phases has no other structure of this formula, so none was compared.", "The gap in r²SCAN+rVV10 is typically 20 to 30% too narrow, by our tests."], "structure": {"cell": {"a": 8.218, "b": 9.474, "c": 14.899, "beta": 119.24}, "sites": [["Cd", "4e", 0.2308, 0.2175, 0.3772], ["C", "4e", 0.1059, 0.2075, 0.5527], ["C", "4e", 0.1056, 0.2288, 0.6443], ["C", "4e", 0.1754, 0.5572, 0.2901], ["C", "4e", 0.334, 0.1261, 0.0996], ["C", "4e", 0.3348, 0.1025, 0.1927], ["C", "4e", 0.3241, 0.614, 0.9784], ["C", "4e", 0.4622, 0.5028, 0.7685], ["N", "4e", 0.2008, 0.0452, 0.8394], ["N", "4e", 0.2206, 0.1787, 0.2143], ["N", "4e", 0.2225, 0.2207, 0.0314], ["N", "4e", 0.2624, 0.5061, 0.9374], ["H", "4e", 0.0126, 0.1326, 0.4959], ["H", "4e", 0.0125, 0.1702, 0.6626], ["H", "4e", 0.406, 0.5411, 0.8168], ["H", "4e", 0.4275, 0.0682, 0.0809], ["H", "4e", 0.4022, 0.5461, 0.1821], ["H", "4e", 0.4838, 0.5919, 0.7291], ["S", "4e", 0.1484, 0.7009, 0.2238], ["S", "4e", 0.3994, 0.7331, 0.5331]], "relaxed_in": "r²SCAN+rVV10", "before_relaxation": {"source": "a measured one from the Crystallography Open Database", "space_group": "P2_1/c", "cell": {"a": 8.426, "b": 9.632, "c": 15.035, "beta": 119.73}, "sites": [["Cd", "4e", 0.2278, 0.2103, 0.3743], ["C", "4e", 0.1026, 0.2068, 0.5494], ["C", "4e", 0.1033, 0.2308, 0.6397], ["C", "4e", 0.1676, 0.5468, 0.2902], ["C", "4e", 0.3258, 0.1314, 0.0945], ["C", "4e", 0.3271, 0.1045, 0.1863], ["C", "4e", 0.3325, 0.6148, 0.976], ["C", "4e", 0.45, 0.5027, 0.7592], ["N", "4e", 0.1945, 0.0543, 0.8369], ["N", "4e", 0.2162, 0.1775, 0.2091], ["N", "4e", 0.2166, 0.2254, 0.0271], ["N", "4e", 0.2705, 0.5115, 0.934], ["H", "4e", 0.0214, 0.1424, 0.5031], ["H", "4e", 0.0224, 0.1816, 0.653], ["H", "4e", 0.3914, 0.5453, 0.7931], ["H", "4e", 0.4046, 0.0814, 0.08], ["H", "4e", 0.438, 0.5402, 0.1908], ["H", "4e", 0.4762, 0.5721, 0.7225], ["S", "4e", 0.1381, 0.6908, 0.225], ["S", "4e", 0.4134, 0.7368, 0.5344]]}}, "values": {"formation_energy_eV_per_atom": -0.007, "energy_above_hull_meV_per_atom": 240, "cohesive_energy_eV_per_atom": 4.74, "band_gap_eV": 2.77, "gap_is_direct": false, "least_direct_gap_eV": 2.81, "density_g_per_cm3": 2.12, "volume_Å3_per_atom": 12.65, "magnetic_order": "none", "covalent_groups_of_non_metals_per_formula_unit": {"C5H6N2": 1, "CNS": 2}, "dimensions_of_bonding": 3, "is_polar": false, "nearest_neighbours_Å": {"C–H": 1.08, "C–N": 1.17, "C–S": 1.63, "Cd–N": 2.26}, "neighbours": {"Cd": "4 N at 2.26 to 2.42 Å and 2 S at 2.70 and 2.72 Å [CdN₄S₂ octahedron, angles 84 to 101°]", "C1, C2 and C4": "1 H at 1.08 Å, 1 N at 1.33 to 1.34 Å and 1 C at 1.38 to 1.40 Å (N–C–C 121 to 122°)", "C3 and C6": "1 N at 1.17 Å and 1 S at 1.63 Å (N–C–S 177 to 178°)", "C5": "1 N at 1.34 Å and 2 C at 1.40 and 1.49 Å", "C7": "3 H at 1.09 Å and 1 C at 1.49 Å", "N1 and N4": "1 C at 1.17 Å and 1 Cd at 2.26 to 2.30 Å (C–N–Cd 158 to 164°)", "N2 and N3": "2 C at 1.33 to 1.34 Å (118° apart) and 1 Cd at 2.40 to 2.42 Å", "H1, H2, H3, H4, H5 and H6": "1 C at 1.08 to 1.09 Å", "S1 and S2": "1 C at 1.63 Å and 1 Cd at 2.70 to 2.72 Å (C–S–Cd 99°)"}, "lowest_mixture_of_other_formulas": [{"formula": "C3H6N6", "space_group": "P2_1/c", "share_of_atoms": 0.417, "formation_energy_eV_per_atom": -0.23}, {"formula": "C", "share_of_atoms": 0.267}, {"formula": "(NH4)2S5", "space_group": "P2_1/c", "share_of_atoms": 0.125, "formation_energy_eV_per_atom": -0.3, "structure_is_from": "the Materials Project"}, {"formula": "CdS", "space_group": "P6_3mc", "share_of_atoms": 0.1, "formation_energy_eV_per_atom": -0.786, "structure_is_from": "the Materials Project"}, {"formula": "(NH4)2S", "space_group": "Fm-3m", "share_of_atoms": 0.092, "formation_energy_eV_per_atom": -0.377, "structure_is_from": "OQMD"}], "energy_above_that_mixture_meV_per_atom": 240}, "measured": ["Measured at an unlisted temperature: a = 8.426 Å, b = 9.632 Å, c = 15.035 Å and β = 119.73° (Dalton transactions, 2013; COD 7021738). The relaxed volume is 4.5% smaller. In the measured cell, the relaxed fractional coordinates put every atom but H within 0.14 Å of its measured place, and every H within 0.32 Å. A measured place of H is often rough, above all where it was found with X-rays, which hardly see H and put it too near the atom that it is bonded to."], "notes_on_the_results": {"notes": ["DFT reaches this structure both by itself and after a learned potential has taken the relaxation's first steps. No distortion of lower symmetry was looked for, except any that an order of spins or orbitals brings, so the crystal may be unstable against one.", "No moments survive from a start with parallel spins.", "The band gap is indirect, from the zone-boundary point k = (0.5, 0, 0) to Γ. The least direct gap lies at the zone-boundary point k = (0.5, 0, 0). Here k is in the reciprocal axes of the conventional cell."]}, "run_times": {"relaxation_and_ground_state": ["The learned potential PET-MAD, first guess at the structure, which DFT may not use (80 atoms): 27 s on 4 vCPUs (Intel Xeon).", "r²SCAN+rVV10 single point, 3 runs (80 atoms): from 20 s (40 k-points) to 24 s (12 k-points, spin-polarised) on 16 vCPUs (AMD EPYC), summing to 68 s.", "r²SCAN+rVV10 relaxation, 2 runs (80 atoms): 28 s (8 k-points, 9 steps) and 49 s (12 k-points, 11 steps) on 16 vCPUs (AMD EPYC).", "r²SCAN+rVV10 single point with band energies, 2 runs (80 atoms, 12 k-points): 26 s (bands at 36 k-points) and 40 s (bands at 50 k-points) on 16 vCPUs (AMD EPYC).", "Together these used 58 vCPU-minutes."]}}